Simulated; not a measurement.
{"formula": "KTl2NpBr6", "space_group": "P2_1/c", "property": "relaxed structure and formation energy", "method": {"name": "r²SCAN+U (U = 1 eV on Np)", "program": "dft", "known_error": "On 18 oxides and halides of Np and Pu in our tests, each left out of the fit of its elements' energies, it missed measured formation enthalpies by 0.04 eV per atom on average, but, partly against estimated enthalpies, it put some halides 0.05 to 0.27 too low."}, "notes": ["A learned potential took the relaxation's first steps, and DFT finished it. No distortion of lower symmetry was looked for, except any that an order of spins or orbitals brings, so the crystal may be unstable against one.", "The values with spin–orbit coupling rest on a further run, with no atom moved and the spins started along c. All the others leave it out.", "The hull is built from a list of measured and predicted phases of these elements, in the same method. Most of those were relaxed by a learned potential and then loosely by DFT, which in a few left the potential's cell as it was.", "The energies of the metals with a U, and of O₂, F₂ and Cl₂, each have a shift that is fitted to measured formation enthalpies.", "In our tests on halides, partly against estimated enthalpies, the method favoured trivalent Np too much, by up to 0.25 eV per atom, which bears on the energy above the hull.", "A label such as Br1 counts that element's sites, in the structure's order.", "The formation energy is relative to bcc K, hcp Tl, Np's fitted energy and solid Br₂.", "Our list of phases has no other structure of this formula, so none was compared.", "The moments on neptunium are the spins alone, without the orbital moment, which opposes the spin and is usually as large or larger. The real moments on neptunium, and their order, may be quite different, or they may vanish.", "Neptunium has no stable isotope, so this crystal is radioactive.", "The formation energy isn't corrected for spin–orbit coupling.", "In our tests on NpO₂ and PuO₂, the gap in r²SCAN+U was 0.9 to 1.4 eV too narrow (against the measured gaps in McCleskey et al., J. Appl. Phys. 113, 013515, 2013).", "With spin–orbit coupling a gap in r²SCAN+U is usually too narrow, so it needn't be nearer the real one than the gap without.", "r²SCAN+U can choose the wrong magnetic order, or give one to a crystal that really has none."], "caution": "Some of these results are doubtful; see the notes after them.", "structure": {"cell": {"a": 7.711, "b": 8.6, "c": 13.185, "beta": 121.24}, "sites": [["K", "2a", 0, 0, 0], ["Tl", "4e", 0.1992, 0.086, 0.7343], ["Np", "2d", 0.5, 0, 0.5], ["Br", "4e", 0.1374, 0.169, 0.4495], ["Br", "4e", 0.2583, 0.7161, 0.4192], ["Br", "4e", 0.4028, 0.0614, 0.2593]], "relaxed_in": "r²SCAN+U (U = 1 eV on Np)", "before_relaxation": {"source": "a calculated one from the Alexandria database", "space_group": "P2_1/c", "cell": {"a": 7.827, "b": 8.652, "c": 13.47, "beta": 122.31}, "sites": [["K", "2a", 0, 0, 0], ["Tl", "4e", 0.2034, 0.0778, 0.7323], ["Np", "2d", 0.5, 0, 0.5], ["Br", "4e", 0.1465, 0.1729, 0.4504], ["Br", "4e", 0.2588, 0.7196, 0.4206], ["Br", "4e", 0.4041, 0.0671, 0.2647]]}}, "values": {"formation_energy_eV_per_atom": -1.586, "energy_above_hull_meV_per_atom": 24, "band_gap_eV": 2.82, "gap_is_direct": true, "least_direct_gap_eV": 2.82, "density_g_per_cm3": 5.17, "volume_Å3_per_atom": 37.38, "magnetic_order": "ferromagnetic", "kind_of_order_is_decided_in_this_method": false, "net_moment_μB_per_formula_unit": 4.0, "band_gap_with_spin_orbit_eV": 2.49, "dimensions_of_bonding": 3, "is_polar": false, "nearest_neighbours_Å": {"Np–Br": 2.91, "K–Br": 3.23, "Tl–Br": 3.28}, "neighbours": {"K": "6 Br (2 at 3.23, 2 at 3.26 and 2 at 3.28 Å) [KBr₆ octahedron, angles 81 to 99°]", "Tl": "7 Br at 3.28 to 3.76 Å [1 more Br at 4.45 Å]", "Np": "6 Br (4 at 2.91 and 2 at 2.92 Å) [NpBr₆ octahedron]", "Br1": "1 Np at 2.91 Å, 1 K at 3.23 Å and 3 Tl (1 at 3.30, 1 at 3.60 and 1 at 3.76 Å)", "Br2": "1 Np at 2.92 Å, 1 K at 3.28 Å and 2 Tl at 3.43 and 3.47 Å", "Br3": "1 Np at 2.91 Å, 1 K at 3.26 Å and 2 Tl at 3.28 and 3.35 Å"}, "lowest_mixture_of_other_formulas": [{"formula": "Tl2NpBr5", "space_group": "Pnma", "share_of_atoms": 0.7, "formation_energy_eV_per_atom": -1.516, "structure_is_by_analogy": true}, {"formula": "K3TlBr4", "space_group": "I4/mmm", "share_of_atoms": 0.2, "formation_energy_eV_per_atom": -1.735, "structure_is_from": "Alexandria"}, {"formula": "K2NpBr5", "space_group": "Pnma", "share_of_atoms": 0.1, "formation_energy_eV_per_atom": -2.023, "structure_is_by_analogy": true}], "energy_above_that_mixture_meV_per_atom": 24}, "notes_on_the_results": {"notes": ["Through its 7 Br, Tl shares edges with 3 Tl and 3 Np, and corners with 4 Tl and 1 Np. Through its 6 Br, Np shares edges with 6 Tl, and corners with 2 Tl. That count leaves out K.", "The magnetic order is undecided, since the lowest states are too close to rank with confidence. The spins lie 7.7 Å or more apart and hardly couple, so they would be paramagnetic at all but the lowest temperatures.", "Occupations of the f shells' natural orbitals, out of 1 for each spin, with U = 1 eV on Np: Np, majority 1.00 × 4, 0.04, 0.03, 0.01 and minority 0.04, 0.03 × 2, 0.01 × 3, 0.00. These 5f orbitals are found without spin–orbit coupling, which would mix them, so the real states are combinations of them.", "The electrons with a U may settle in several states, and this is the lowest that a search found in this cell.", "The band gap is direct, at Γ. Both edges of the gap belong to the majority spin."]}, "run_times": {"relaxation_and_ground_state": ["The learned potential PET-OMat, first guess at the structure, which DFT may not use (20 atoms): 10 s on 4 vCPUs (AMD EPYC).", "r²SCAN+U single point, 5 runs (20 atoms, spin-polarised): from 30 s (8 k-points, light settings) to 15 min (12 k-points) on 4 vCPUs (Intel Xeon), summing to 19 min.", "r²SCAN+U single point, 8 runs (spin-polarised, light settings): from 11 s (20 atoms, 18 k-points) to 54 s (40 atoms, 9 k-points) on 16 vCPUs, summing to 3.9 min.", "r²SCAN+U search for the lowest filling of the orbitals, 2 runs (20 atoms, 4 k-points, spin-polarised, light settings): 80 s to 6.1 min each on 4 vCPUs (Intel Xeon).", "r²SCAN+U relaxation, 2 runs (20 atoms, spin-polarised): 4.3 min (60 k-points, 2 steps) and 7.6 min (12 k-points, 10 steps) on 16 vCPUs.", "r²SCAN+U relaxation (20 atoms, 60 k-points, spin-polarised, 2 steps): 7.4 min on 32 vCPUs (Intel Xeon).", "r²SCAN+U relaxation, with its SCF unconverged (20 atoms, 60 k-points, spin-polarised, 1 step): 10 min on 16 vCPUs (Intel Xeon).", "r²SCAN+U single point with band energies, 3 runs (20 atoms, spin-polarised): from 37 s (12 k-points, bands at 15 k-points) to 1.9 min (60 k-points, bands at 60 k-points) on 16 vCPUs, summing to 3.1 min.", "r²SCAN+U+SOC single point with band energies (20 atoms, 12 k-points, bands at 15 k-points): 8.2 min on 16 vCPUs (Intel Xeon).", "r²SCAN+U+SOC single point with band energies (20 atoms, 12 k-points, with a search for the band edges over many further k-points): 21 min on 32 vCPUs (Intel Xeon).", "Together these used 27 vCPU-hours."]}}